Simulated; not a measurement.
{"step": "Ni(tmeda)Cl2* + SiCl3* → Ni(tmeda)Cl* + SiCl4*", "abbreviations": {"tmeda": "tetramethylethylenediamine, C6H16N2"}, "face": "NiSi(111)", "about": "Part of a network of reactions for the thermal atomic layer deposition of NiSi on itself. The slab was cut from the crystal at rev-vdW-DF2's lattice (a = 5.156, b = 3.364, c = 5.600 Å), and is 8.2 Å thick, with its lowest 57% of atoms held and Ni and Si outermost. In rev-vdW-DF2 it had the lowest surface energy, by only 1 to 3%, of 39 endings of 9 low-index faces that aren't polar, each in its smallest cell, at chemical potentials midway between those of the film's equilibria with its two neighbouring solids. In rev-vdW-DF2's tests of this slab with Cl, CO and an adatom, a finer k-mesh than the energies' moved an energy of adsorption by up to 0.01 eV (0.8%), a wider cell (where the site was the same) by 0.009 eV (0.7%), and more held layers by 0.03 eV (2.3%), where the percentages are of those energies' mean size.", "method": "Plane-wave PAW DFT in our DFT code. rev-vdW-DF2 made the structures and vibrations, from starts that learned potentials proposed, and r²SCAN+rVV10, optB88-vdW and RPBE are single points on those structures. optB88-vdW is close kin to rev-vdW-DF2, so their agreement shows little, and RPBE has no dispersion, so it binds large fragments too weakly. A star marks what is adsorbed. Each fragment is alone in its cell on a clean face, where a film that grows is crowded and rough. Energies are electronic, with no zero-point energy unless they say so. The slab is Ni56Si64, with its lowest 68 atoms held, in a cell of 1.54 nm² by 27.5 Å, with a dipole correction. Its k-mesh is 2×2 shifted for structures and 3×3 shifted for energies, which are extrapolated from a Gaussian smearing of 0.2 eV. Each energy had a search for lower electronic states. rev-vdW-DF2's also tested for a magnet, and the other methods have spin only where it found one. Wavenumbers are with the slab held still, so by the reduced mass the stretch of a bond to one of its atoms is too low, by up to about half where that atom is much the lighter. Reactants and products are each at their lowest found, and apart, from runs that aren't among those timed here. For a metal complex that any cycle doses, a whole silane, H2, O2, O3 and N2O, that is only among the forms in which it lands from the gas. Atoms count as bonded within 1.22 times the sum of their covalent radii plus 0.1 Å, and hollows of different stacking aren't told apart.", "search": "The learned potential PET-MAD began 36 scans and 80 guesses with the bonds half made, and refined the lowest, which it also tried at 24 other places. Another learned potential climbed from 32 copies of the lowest tops. DFT tried 3 of the lowest paths, and a lower one may exist. Moves between sites and conformers are taken to be faster than the step. One calculator jumped between all these structures, which is the likely cause of any warning on its trajectory's energy.", "known_errors": ["Against 15 barriers of small molecules on Ru, Rh, Ir and NiAl, derived from measurements (three are those of functionals that match molecular beams, one of them RPBE), the mean absolute error was 0.41 eV (46% of the mean size) in rev-vdW-DF2, 0.50 (55%) in r²SCAN+rVV10, 0.35 (39%) in optB88-vdW and 0.16 (18%) in RPBE. On average rev-vdW-DF2 put the 7 from the gas 0.56 eV (77%) too low, the 5 splittings on the surface 0.29 eV (31%) too low and the 3 recombinations 0.28 eV (22%) too high. In rev-vdW-DF2, 29 differences between them of over 0.2 eV (0.87 on average) were 58% off, and 86% had the right sign. So rev-vdW-DF2 missed our pass mark (0.2 eV and 25%, with differences under 50% off and 85% right in sign). RPBE met it. Trends between faces are barely tested. No measured case had a halogen, a precursor or a large ligand, or was on Mo or a silicide.", "In all 26 whole reactions that were checked against tabulated enthalpies (of metal halides, carbonyls and RuO₄), all four methods put the way from the gaseous precursor to the film too far uphill, by a mean 1.6 to 1.9 eV a molecule (47% to 57% of the mean size). Their spread doesn't show this error, and how it's shared among the steps is unknown.", "A random 162 steps were searched again on PET-MAD alone, about three times as hard and from another seed. In rev-vdW-DF2 its top was over 0.1 eV lower (about 14% of a typical barrier) in 24, and that much higher in 11. Only 10 of the lower ones were converged saddles that lead to the products, and those were at most 0.5 eV lower.", "As a test of the program alone, VASP made r²SCAN+rVV10 single points on the same structures for 1099 steps of smaller fragments without spin. Its barriers differed from our DFT code's by a mean 0.004 eV (0.6% of their mean size), and by at most 0.03."], "outcome": "On the lowest proposed path DFT couldn't converge this step's saddle, so the barrier is only an estimate, which may be too high or too low. The top is no stationary point: DFT relaxed it with its reacting coordinates held where PET-MAD's path was highest, and with springs on any other bond within the adsorbate that was about to part. Its distances from the slab were held too, as a first relaxation slid away from that point or was otherwise unsound. ", "reaction_energy_eV": {"rev-vdW-DF2": -0.82, "r²SCAN+rVV10": -0.6, "optB88-vdW": -0.65, "RPBE": -0.76, "range": "0.22 eV, 31% of their mean size (0.22 eV without RPBE)", "signs": "agree"}, "in_rev-vdW-DF2": {"apart": {"Ni(tmeda)Cl2*": "Ni to 1 Si; Cl to 1 Si (×2)", "SiCl3*": "Si to 1 Si", "Ni(tmeda)Cl*": "Ni to 2 Ni and 3 Si; N to 1 Si; Cl to 1 Si", "SiCl4*": "no bond to the slab"}, "at_the_top": {"bonds_to_the_slab_Å": {"Cl26–Si(s)": [2.37], "Cl27–Si(s)": [2.21], "Si29–Ni(s)": [2.19], "Si29–Si(s)": [2.86], "Cl30–Si(s)": [2.27]}, "own_bonds_Å": {"Ni1–N6": 2.06, "C2–N6": 1.48, "N6–C7": 1.48, "N6–C11": 1.49, "C11–C14": 1.51, "Ni1–N17": 2.02, "C14–N17": 1.49, "N17–C18": 1.48, "N17–C22": 1.49, "Ni1–Cl26": 2.15, "Ni1–Cl27": 2.39, "Cl28–Si29": 2.1, "Si29–Cl30": 2.38, "Si29–Cl31": 2.08}, "bader_charge_e": -0.89, "bader_charges_e": {"Ni1": 0.64, "C2": 0.29, "N6": -0.92, "C7": 0.28, "C11": 0.3, "C14": 0.3, "N17": -0.93, "C18": 0.27, "C22": 0.29, "Cl26": -0.63, "Cl27": -0.69, "Cl28": -0.74, "Si29": 1.77, "Cl30": -0.72, "Cl31": -0.74}, "work_function_eV": {"clean": 4.92, "with_it": 3.62}, "d_band_centre_of_the_bonded_atoms_when_clean_eV": -2.01, "moment_of_the_cell_μB": 0.98, "largest_move_of_a_slab_atom_Å": 0.21, "wavenumbers_cm-1": "28 37 42 48 61 73 76 77 86 103 106 112 124 134 149 155 160 170 174 184 210 215 225 235 237 242 252 277 284 287 292 313 339 377 397 433 444 466 484 490 499 584 755 784 922 932 978 985 996 1027 1041 1071 1080 1104 1142 1167 1190 1222 1224 1264 1267 1334 1366 1382 1389 1407 1415 1417 1421 1425 1433 1442 1444 1445 1446 1454 1460 2894 2897 2898 2902 2906 2921 2965 2991 2993 2999 3008 3011 3039 3043 3049 3061", "structure_Å": "Ni1 0.00 0.00 2.91; C2 -2.09 0.69 4.78; H3 -1.26 0.57 5.48; H4 -3.04 0.49 5.29; H5 -2.08 1.73 4.41; N6 -1.92 -0.22 3.62; C7 -3.03 0.03 2.67; H8 -2.99 1.07 2.32; H9 -2.94 -0.65 1.81; H10 -4.01 -0.15 3.16; C11 -1.97 -1.64 4.05; H12 -2.84 -1.82 4.71; H13 -2.11 -2.25 3.14; C14 -0.68 -2.03 4.75; H15 -0.69 -3.10 5.01; H16 -0.58 -1.47 5.69; N17 0.48 -1.70 3.89; C18 0.71 -2.78 2.91; H19 1.54 -2.50 2.24; H20 0.96 -3.73 3.43; H21 -0.19 -2.93 2.30; C22 1.69 -1.56 4.75; H23 2.57 -1.41 4.11; H24 1.84 -2.47 5.35; H25 1.58 -0.69 5.41; Cl26 -0.47 1.99 2.22; Cl27 2.26 0.33 2.19; Cl28 -1.25 5.14 3.50; Si29 0.25 4.86 2.05; Cl30 0.96 7.13 2.04; Cl31 1.93 4.20 3.09; Si(s) -0.53 2.10 -0.14; Si(s) 2.45 0.25 -0.02; Ni(s) -0.01 4.50 -0.09; Si(s) 1.26 6.44 -0.10"}}, "notes": ["SiCl4* is taken as it lands from the gas, with no full bond from its Si to the slab. A form with one may be much lower, and may be the one in which it lands on another face.", "Whatever has over nine atoms other than H is in a wider cell than the rest. Each energy is taken against its own cell's clean slab.", "Another path has a saddle in rev-vdW-DF2, at +0.78 eV from this top."], "run_times": ["a search for a fragment's poses with the learned potential PET-MAD (147 atoms): 1,884 s on 16 vCPUs (AMD EPYC).", "a search for a step's saddles with the learned potential PET-MAD (151 atoms): 6,716 s on 16 vCPUs (AMD EPYC).", "rev-vdW-DF2 search for a saddle and its ends in our DFT code, with the learned potential PET-MAD choosing the steps, 2 runs (151 atoms): 2,561 to 5,565 s each on 16 vCPUs (AMD EPYC).", "rev-vdW-DF2 relaxation of a slab in our DFT code (120 atoms): 55 s on 16 vCPUs (AMD EPYC).", "rev-vdW-DF2 single point on a slab in our DFT code, with a search for lower electronic states, 2 runs (120 atoms): 36 to 471 s each on 16 vCPUs (AMD EPYC).", "r²SCAN+rVV10 single point on a slab in our DFT code, with a search for lower electronic states (120 atoms): 214 s on 16 vCPUs (AMD EPYC).", "optB88-vdW single point on a slab in our DFT code, with a search for lower electronic states (120 atoms): 69 s on 16 vCPUs (AMD EPYC).", "RPBE single point on a slab in our DFT code, with a search for lower electronic states (120 atoms): 54 s on 16 vCPUs (AMD EPYC).", "searches for saddles and their ends with a learned potential, and not DFT (151 atoms): 40 s on one shared H100.", "rev-vdW-DF2 relaxation of a held top in our DFT code, with the learned potential PET-MAD choosing the steps (151 atoms): 393 s on 16 vCPUs (Intel Xeon).", "rev-vdW-DF2 single point on a slab in our DFT code, with a search for lower electronic states (151 atoms): 575 s on 32 vCPUs (Intel Xeon).", "r²SCAN+rVV10 single point on a slab in our DFT code, with a search for lower electronic states (151 atoms): 881 s on 32 vCPUs (Intel Xeon).", "optB88-vdW single point on a slab in our DFT code, with a search for lower electronic states (151 atoms): 336 s on 32 vCPUs (Intel Xeon).", "RPBE single point on a slab in our DFT code, with a search for lower electronic states (151 atoms): 505 s on 32 vCPUs (Intel Xeon).", "rev-vdW-DF2 force constants of an adsorbate by finite differences in our DFT code, 6 runs (151 atoms): 1,534 to 3,852 s each on 16 vCPUs (AMD EPYC, Intel Xeon)."]}